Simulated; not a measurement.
{"formula": "Ni2Ga3", "space_group": "P-3m1", "property": "Raman spectrum", "method": {"name": "harmonic modes at Γ, from force constants by perturbation theory in r²SCAN", "program": "The DFT code, with our own scripts for the modes and their symmetries", "known_error": "In our tests on 8 metals, half of 23 measured Raman lines were met within 2.1%, but three were 13 to 15% off."}, "notes": ["The lines' areas aren't calculated.", "The k-points can move a metal's low modes far: in our tests a denser mesh raised one by half in one metal, and made a large imaginary one real in another."], "caution": "Some of these results are doubtful; see the notes after them.", "values": {"lines_allowed_by_symmetry": 4, "strongest_line_cm-1": null, "strongest_line_percent_of_area": null, "strongest_line_efficiency_1e-9_per_cm_per_sr": null, "total_efficiency_1e-9_per_cm_per_sr": null, "lines": [{"frequency_cm-1": 147, "symmetry": "Eg", "kinetic_energy_and_motion": "Ga 79%, Ni 21%"}, {"frequency_cm-1": 177, "symmetry": "A1g", "kinetic_energy_and_motion": "Ga 55%, Ni 45%"}, {"frequency_cm-1": 210, "symmetry": "Eg", "kinetic_energy_and_motion": "Ni 79%, Ga 21%"}, {"frequency_cm-1": 274, "symmetry": "A1g", "kinetic_energy_and_motion": "Ni 55%, Ga 45%"}], "optical_modes_by_where_symmetry_allows_them": {"Raman": "2A1g + 2Eg", "infrared": "2A2u + 2Eu"}}, "structure": {"cell": {"a": 4.023, "c": 4.846}, "sites": [["Ni", "2d", "1/3", "2/3", 0.142], ["Ga", "1a", 0, 0, 0], ["Ga", "2d", "1/3", "2/3", 0.6406]], "relaxed_in": "r²SCAN", "starting_structure": "a measured one from the Crystallography Open Database"}, "ground_state": {"method": "r²SCAN", "program": "dft", "energy_above_hull_meV_per_atom": 0, "magnetic_order": "none"}, "notes_on_the_results": {"notes": ["In r²SCAN the crystal has no gap, so any laser would be in resonance.", "A separate calculation of its harmonic spectrum, by frozen waves, found no imaginary mode at its own wavevectors."]}, "run_times": {"this_property": ["r²SCAN DFPT Γ-point phonons with their ground state (5 atoms, 1,470 k-points): 3.3 min on 16 vCPUs (AMD EPYC)."]}}